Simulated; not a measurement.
{"material": "amorphous Ge₃₅Sb₁₄Se₅₁", "nominal_atomic_percent": {"Ge": 35.0, "Sb": 14.0, "Se": 51.0}, "how_its_cells_were_made": "A learned potential (a NEP) cooled 6 melts of about 100 atoms (starting temperature 1200 K) at 0.7 K/ps, under 0.3 GPa, and another, PET-MAD, annealed them. VASP, in r²SCAN+rVV10 without spin, then relaxed each glass's atoms and volume at 0 K. The melts were cooled under a load, which was chosen to bring six trial glasses near their measured densities. So fast a quench leaves more disorder than a real glass has, and the composition may really crystallise or unmix.", "cell": "Number 2 of 6. One cell's values scatter about the glass's.", "atoms_in_the_cell": {"Ge": 35, "Sb": 14, "Se": 51}, "structure": {"method": "A learned potential's quench, last relaxed in r²SCAN+rVV10 by our DFT code.", "cubic_cell_side_angstrom": 14.227, "positions_angstrom": {"Ge": [[2.21, 7.02, 0.25], [7.88, 12.35, 13.49], [1.11, 1.85, 2.59], [12.85, 14.1, 3.61], [3.77, 0.72, 13.7], [12.43, 2.69, 6.85], [13.86, 8.44, 8.31], [1.25, 10.96, 0.94], [2.61, 4.6, 4.04], [9.54, 8.19, 9.13], [12.59, 2.41, 10.47], [9.04, 6.54, 2.44], [8.11, 2.89, 3.35], [12.15, 4.36, 2.87], [12.93, 9.89, 11.78], [13.92, 11.87, 3.01], [4.57, 1.78, 2.33], [7.52, 11.73, 9.52], [6.91, 9.07, 0.5], [3.44, 2.1, 6.65], [4.54, 9.02, 1.09], [9.35, 11.81, 2.25], [3.04, 14.19, 5.44], [7.79, 10.03, 12.52], [13.14, 7.47, 0.16], [7.48, 7.24, 11.59], [13.74, 6.03, 9.87], [0.95, 11.12, 5.07], [9.66, 13.3, 5.31], [1.91, 10.4, 10.39], [10.44, 9.51, 12.42], [6.27, 13.74, 6.67], [1.63, 4.13, 7.92], [13.9, 0.9, 5.77], [10.04, 5.53, 5.75]], "Sb": [[10.87, 13.32, 11.2], [11.2, 10.18, 5.49], [5.33, 8.27, 9.94], [9.3, 5.18, 0.08], [7.16, 8.2, 7.74], [2.79, 8.82, 8.35], [2.66, 9.11, 4.23], [5.25, 4.41, 12.4], [7.34, 3.04, 13.83], [8.25, 0.01, 10.17], [1.52, 12.97, 11.75], [1.23, 12.92, 7.03], [1.59, 3.2, 11.81], [4.95, 6.41, 5.37]], "Se": [[3.63, 12.54, 13.12], [8.05, 8.74, 2.61], [6.81, 14.1, 12.26], [5.11, 0.97, 8.1], [8.44, 11.43, 4.57], [13.72, 9.33, 5.89], [0.6, 1.81, 9.81], [6.83, 6.77, 13.92], [13.22, 1.37, 1.71], [13.4, 4.84, 7.42], [2.17, 14.02, 3.14], [4.01, 6.92, 2.09], [6.16, 5.81, 7.62], [11.15, 6.67, 3.64], [4.91, 9.05, 5.58], [10.08, 7.24, 11.31], [7.19, 4.86, 10.75], [13.67, 10.62, 9.56], [5.79, 10.7, 10.98], [4.06, 2.22, 11.36], [6.2, 3.72, 1.83], [12.73, 4.48, 11.54], [0.53, 8.55, 1.63], [13.29, 5.21, 0.68], [7.95, 5.26, 4.25], [3.33, 8.93, 13.29], [10.26, 12.68, 13.66], [13.74, 11.77, 13.1], [0.63, 3.02, 4.62], [2.42, 6.05, 6.2], [11.09, 1.99, 8.71], [6.57, 11.49, 7.4], [11.57, 12.61, 6.54], [8.36, 0.67, 6.47], [4.62, 3.16, 4.72], [5.12, 13.19, 4.7], [10.41, 14.21, 3.23], [3.64, 10.77, 2.49], [1.3, 0.88, 13.45], [9.63, 10.58, 9.5], [11.92, 10.5, 3.04], [7.03, 12.57, 1.44], [1.99, 5.51, 10.02], [3.16, 11.42, 8.45], [10.73, 3.17, 5.26], [10.08, 3.25, 1.69], [11.39, 7.73, 7.79], [14.2, 7.84, 12.23], [11.64, 1.29, 12.31], [11.07, 8.53, 0.37], [2.63, 3.2, 1.38]]}}, "density": {"method": "The volume that VASP's r²SCAN+rVV10 gave after the learned potential's quench.", "known_error": "It was about 4% under the measured density in 32 chalcogenide glasses and films.", "g_per_cm3": 4.77}, "thermal_conductivity": {"method": "Calculated by the harmonic theory of Allen and Feldman, in r²SCAN+rVV10 without spin, by our plane-wave PAW DFT code. That relaxed the cell's atoms again at its volume, to 0.003 eV/Å, and found its force constants by perturbation theory, at 300 eV and Γ. They were interpolated to 4×4×4 wavevectors. The long-ranged forces of the Born charges are left out in this cell, and the levels there are smeared by 0.05 eV. A mode's diffusivity sums its couplings to the others by the heat flux, and we gave that sum's delta function a Gaussian's standard deviation of 0.39 meV, which is four spacings of the lower half of the modes. The modes have Bose–Einstein statistics, and the structure is frozen at every temperature. Anharmonicity, the long free paths of sound waves, any electrons' heat and a film's interfaces are left out.", "known_error": "It usually reads low, and it failed its check on changes. For about 35 chalcogenide glasses and films at room temperature, it gave a median of about 0.75 of the measured value, and 0.6 to 1.15 for eight in ten. Most bulk selenides read about 0.7, as did Ge₂Sb₂Te₅, the best-measured film, while one laboratory's films and two Te-rich glasses mostly read high. It followed the changes among bulk Ge–Ga–Se glasses, but among like tellurides it did worse than assuming none. Other temperatures are unchecked, and many such glasses soften or crystallise below 600 K.", "at_300_k_w_per_m_k": 0.165, "along_x_y_and_z_at_300_k_w_per_m_k": [0.188, 0.151, 0.157], "by_temperature_w_per_m_k": {"100 K": 0.15, "150 K": 0.159, "200 K": 0.162, "250 K": 0.164, "300 K": 0.165, "400 K": 0.166, "500 K": 0.167, "600 K": 0.167}, "notes_on_the_results": {"cautions": ["Its response to a field was very uneven, or off by over 10% by the program's estimate, so it was run again without the field."]}}, "run_times": ["r²SCAN+rVV10 relaxation, perturbation theory with a field and Allen–Feldman sums in our DFT code (100 atoms): 1,112 s on 16 vCPUs (AMD EPYC).", "r²SCAN+rVV10 relaxation, perturbation theory and Allen–Feldman sums in our DFT code (100 atoms): 876 s on 16 vCPUs (AMD EPYC)."]}